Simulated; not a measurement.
{"material": "amorphous Ga₁₂As₁₀Ge₆Se₇₂", "family": "infrared chalcogenide glasses", "design": {"base": "Se", "second": "Ge", "second_percent": 6, "third": "Ga", "third_percent": 12, "fourth": "As", "fourth_percent": 10}, "nominal_atomic_percent": {"As": 10.0, "Ga": 12.0, "Ge": 6.0, "Se": 72.0}, "method": "One cell of this glass, which learned potentials quenched from the melt and DFT then relaxed. One cell's values scatter about the glass's. The melts were cooled under a load, which was chosen to bring six trial glasses near their measured densities. So fast a quench leaves more disorder than a real glass has, and the composition may really crystallise or unmix. VASP then calculated the cells in r²SCAN+rVV10 at one k-point, without spin. A cell counts as relaxed if no force is over 0.15 eV/Å. A learned potential proposes how the ions follow a strain or a field, and directions in which it slides are pinned. That can leave one cell's modulus a fifth too high. The moduli are Voigt's averages, an upper bound. Neighbours are counted within 0.4 Å of the sum of their covalent radii but not across four-membered rings, and their means are over the atoms. The mean bond length averages each kind of bond's median. The formation energy is from the elements' crystals and molecules, whose runs had their own cutoff and k-meshes, with no correction. The electrons' responses are plain r²SCAN's. The spectrum is of independent electrons on a finer mesh, with the empty bands raised by HSE06's shift. Tauc's line is fitted where α is 100,000 to 400,000 per cm. The index is at 1550 nm, from that spectrum alone. The index leaves out the defects' absorption, below the Tauc gap or under 0.25 eV in r²SCAN. A nearly gapless cell's index can be a fifth from the others'.", "check_against_measurements": {"summary": "Against measurements on chalcogenide films and glasses, this method's mean error, and its root-mean-square error in a change, were: density 3% low and 4% (32 cases, and 1 with no value); Young's modulus 14% low and 20% (32 cases); index 7% high and 11% (18 cases); dielectric constant κ 4% high and 24% (8 cases, and 2 with no value); Tauc gap 22% low and 29% (27 cases). Over amorphous materials of all sorts, they were 1% high and 2% for 50 bond lengths, and 1% high and 13% for 53 coordination numbers. Between like materials the Tauc gap did no better than predicting no change. There were too few cases to judge dielectric constant κ. No formation energy or thermal conductivity was compared.", "properties": {"density": {"bar": "met", "least_change_taken_as_resolved": "10%"}, "Young's modulus": {"bar": "missed, with an error in a change of 20%, against a bar of 13% and 44% for predicting no change", "least_change_taken_as_resolved": "22%"}, "refractive index": {"bar": "missed, with an error in a change of 11%, against a bar of 3.5% and 22% for predicting no change", "least_change_taken_as_resolved": "13%"}, "mean bond length": {"bar": "missed, with an error in a change of 2.7% among films, against a bar of 2% and 22% for predicting no change", "least_change_taken_as_resolved": "4%"}, "mean coordination number": {"bar": "missed, with an error in a change of 13% (15% among films), against a bar of 10% and 69% for predicting no change", "least_change_taken_as_resolved": "17%"}}, "failed": {"Tauc gap, between like materials": "an error in a change of 29%, against a bar of 9% and 24% for predicting no change"}}, "atoms_in_the_cell": {"As": 10, "Ga": 12, "Ge": 6, "Se": 72}, "density_g_per_cm3": 4.494, "youngs_modulus_gpa": 18.857, "mean_coordination": 2.54, "mean_bond_length_angstrom": 2.401, "formation_energy_ev_per_atom": -0.187, "bulk_modulus_gpa": 16.997, "shear_modulus_gpa": 7.17, "failures": [], "structure_from_the_learned_potential": {"cubic_cell_side_angstrom": 14.13, "positions_angstrom": {"As": [[3.736, 11.3, 9.955], [12.571, 4.49, 1.039], [9.369, 9.215, 0.424], [8.842, 8.431, 4.827], [8.696, 9.058, 8.401], [11.285, 9.04, 10.963], [1.088, 11.223, 3.801], [4.152, 7.235, 8.166], [1.011, 13.469, 7.389], [13.732, 10.944, 0.227]], "Ga": [[13.851, 7.597, 12.527], [7.544, 3.361, 10.463], [3.676, 7.972, 11.606], [1.873, 2.584, 13.376], [8.064, 2.758, 0.769], [13.729, 4.101, 10.883], [4.169, 4.477, 10.748], [5.702, 4.038, 7.373], [2.952, 10.887, 13.789], [3.893, 0.455, 8.703], [4.723, 1.97, 5.132], [3.639, 12.972, 2.869]], "Ge": [[10.322, 2.417, 8.259], [0.776, 0.73, 10.62], [7.486, 6.272, 1.302], [1.429, 3.688, 2.13], [9.89, 4.15, 3.505], [8.895, 12.712, 13.847]], "Se": [[1.642, 3.871, 4.484], [0.975, 10.929, 12.427], [13.436, 8.29, 10.249], [5.384, 10.32, 8.389], [7.998, 12.185, 9.073], [11.027, 0.186, 4.425], [12.583, 5.526, 12.446], [12.63, 8.791, 0.113], [3.358, 2.923, 1.096], [7.467, 12.018, 5.391], [5.587, 1.598, 7.445], [6.34, 4.395, 0.664], [1.308, 13.487, 3.306], [2.436, 8.116, 9.572], [9.678, 7.47, 9.92], [8.941, 2.489, 6.282], [10.176, 12.553, 9.913], [4.04, 12.757, 0.523], [4.736, 13.366, 10.569], [8.956, 4.602, 11.999], [2.948, 7.695, 6.125], [5.408, 2.509, 11.183], [2.093, 7.371, 13.399], [6.763, 9.023, 9.815], [12.546, 7.972, 4.217], [12.536, 1.48, 5.652], [10.876, 7.674, 5.87], [7.922, 10.326, 2.233], [12.218, 3.871, 3.449], [13.919, 2.434, 0.775], [5.758, 9.452, 1.673], [2.045, 0.396, 12.572], [1.88, 4.437, 11.831], [12.344, 11.303, 6.003], [7.558, 0.0, 12.512], [9.358, 4.723, 5.738], [5.445, 0.226, 3.646], [7.502, 12.719, 1.644], [12.904, 1.842, 11.228], [7.617, 7.644, 6.708], [9.883, 2.953, 13.382], [12.108, 0.872, 7.863], [1.904, 1.835, 8.844], [2.31, 1.794, 5.269], [12.481, 12.599, 13.083], [0.438, 12.701, 9.628], [2.567, 8.939, 1.055], [5.322, 6.319, 11.708], [4.635, 10.196, 12.045], [5.961, 7.438, 2.813], [0.541, 11.155, 6.426], [3.294, 12.822, 7.097], [8.945, 10.668, 12.707], [10.994, 13.5, 0.515], [12.181, 12.346, 3.901], [11.504, 10.744, 9.263], [3.373, 10.676, 3.774], [6.59, 0.824, 0.37], [13.855, 6.246, 5.102], [8.682, 2.215, 2.99], [9.413, 10.666, 5.556], [8.934, 1.432, 9.848], [3.544, 4.826, 8.37], [8.018, 13.483, 7.109], [11.1, 4.641, 8.804], [9.7, 6.108, 2.143], [7.822, 7.732, 13.575], [13.414, 4.537, 8.531], [0.421, 5.788, 1.639], [7.449, 4.96, 8.69], [5.613, 4.177, 4.996], [0.791, 7.145, 6.958]]}}, "structure_relaxed_by_dft": {"cubic_cell_side_angstrom": 14.174, "positions_angstrom": {"As": [[3.682, 11.263, 10.141], [12.769, 4.598, 1.296], [9.267, 9.534, 0.162], [8.89, 8.542, 4.775], [8.543, 9.229, 8.276], [11.096, 9.087, 10.929], [1.199, 11.115, 3.863], [4.013, 7.079, 8.314], [1.061, 13.597, 7.627], [13.718, 10.879, 0.186]], "Ga": [[13.787, 7.521, 12.605], [7.566, 3.514, 10.319], [3.466, 7.92, 11.568], [1.888, 2.434, 13.68], [7.779, 3.099, 0.685], [13.916, 3.979, 11.011], [4.129, 4.375, 10.824], [5.518, 3.96, 7.439], [3.002, 10.708, 13.911], [4.032, 0.314, 8.93], [4.721, 1.753, 5.288], [3.761, 12.8, 2.912]], "Ge": [[10.639, 2.666, 8.146], [0.82, 0.591, 10.878], [7.408, 6.585, 1.364], [1.458, 3.525, 2.464], [9.797, 4.32, 3.36], [8.92, 12.989, 13.737]], "Se": [[1.474, 3.541, 4.826], [1.047, 10.846, 12.523], [13.275, 8.308, 10.352], [5.166, 10.183, 8.477], [7.892, 12.422, 8.874], [11.313, 0.048, 4.215], [12.707, 5.36, 12.573], [12.692, 8.68, 0.218], [3.339, 2.615, 1.427], [7.552, 12.014, 5.119], [5.652, 1.533, 7.595], [6.078, 4.742, 0.88], [1.374, 13.277, 3.018], [2.199, 8.033, 9.533], [9.778, 7.568, 9.512], [9.381, 2.571, 6.085], [10.061, 12.712, 9.766], [4.402, 12.383, 0.629], [4.929, 13.206, 10.745], [8.875, 4.955, 11.854], [3.161, 7.482, 6.059], [5.558, 2.512, 11.196], [2.035, 7.249, 13.451], [6.734, 9.077, 9.832], [12.472, 7.484, 4.195], [12.869, 1.153, 5.558], [10.866, 7.619, 5.901], [8.139, 10.65, 2.13], [12.115, 3.998, 3.685], [13.936, 2.421, 1.03], [5.919, 9.89, 1.906], [2.054, 0.245, 12.857], [1.981, 4.285, 12.098], [12.457, 11.243, 6.067], [7.99, 0.532, 12.363], [8.975, 4.807, 5.578], [5.525, 0.04, 3.79], [7.516, 13.406, 1.419], [13.004, 1.77, 11.356], [7.422, 7.902, 6.565], [9.697, 3.545, 13.494], [12.181, 0.845, 7.77], [2.059, 1.7, 9.154], [2.33, 1.455, 5.402], [12.407, 12.331, 12.919], [0.428, 12.678, 9.791], [2.571, 8.751, 1.068], [5.258, 6.364, 11.516], [4.605, 10.015, 12.111], [6.122, 7.756, 3.003], [0.599, 11.344, 6.545], [3.33, 12.788, 7.311], [8.558, 10.978, 12.549], [11.093, 13.366, 0.391], [12.282, 12.083, 3.868], [11.37, 10.848, 9.253], [3.481, 10.613, 4.004], [6.515, 1.062, 0.011], [13.832, 6.237, 5.626], [8.851, 2.297, 2.658], [9.496, 10.734, 5.64], [9.144, 1.726, 9.727], [3.352, 4.689, 8.483], [7.98, 13.56, 6.815], [11.569, 4.819, 8.631], [9.699, 6.298, 2.009], [7.622, 7.97, 13.598], [13.896, 4.5, 8.657], [0.632, 5.716, 1.946], [7.302, 5.068, 8.542], [5.423, 4.053, 5.053], [0.952, 8.105, 6.347]]}}, "run_times": ["melt and quench on a learned NEP in LAMMPS, and an anneal on PET-MAD-S 1.6, 6 runs (100 atoms): 693 to 1,139 s each on 4 vCPUs (AMD EPYC, Intel Xeon).", "r²SCAN+rVV10 relaxation in VASP, 6 runs (100 atoms): 890 to 1,560 s each on 16 vCPUs (AMD EPYC, Intel Xeon).", "r²SCAN response to a field in VASP, with no result, 3 runs: 109 to 153 s each on 16 vCPUs (AMD EPYC, Intel Xeon).", "r²SCAN+rVV10 elastic constants in VASP, 6 runs (100 atoms): 906 to 1,592 s each on 16 vCPUs (AMD EPYC, Intel Xeon).", "HSE06 levels in VASP, 4 runs (100 atoms): 168 to 985 s each on 16 vCPUs (AMD EPYC, Intel Xeon).", "r²SCAN optical spectrum in VASP, 4 runs (100 atoms): 667 to 1,447 s each on 16 vCPUs (AMD EPYC).", "r²SCAN response to a field in VASP (100 atoms): 2,657 s on 16 vCPUs (AMD EPYC).", "r²SCAN+rVV10 force constants in VASP (100 atoms): 541 s on 16 vCPUs (AMD EPYC)."]}